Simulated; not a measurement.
{"material": "amorphous Al₅₁Si₄₉ oxynitride with 22% N", "family": "amorphous high-κ oxides", "design": {"base": "Al", "second": "Si", "second_percent": 49, "third": null, "third_percent": 0, "fourth": null, "fourth_percent": 0, "nitrogen": 22}, "nominal_atomic_percent": {"Al": 19.83, "N": 13.45, "O": 47.67, "Si": 19.05}, "method": "One cell of this glass, which learned potentials quenched from the melt and DFT then relaxed. One cell's values scatter about the glass's. Springs kept the hot anions from pairing. So fast a quench leaves more disorder than a real glass has, and the composition may really crystallise or unmix. VASP then calculated the cells in r²SCAN+rVV10 at one k-point, without spin. A learned potential proposes how the ions follow a strain or a field, and directions in which it slides are pinned. That can leave one cell's modulus a fifth too high. The moduli are Voigt's averages, an upper bound. Neighbours are counted within 1.32 times the cation's usual distance to its three nearest anions, and their means are over the cations. The mean bond length averages each kind of bond's median. The formation energy is from the elements' crystals and molecules, with no correction. The electrons' responses are plain r²SCAN's. The spectrum is of independent electrons on a finer mesh, with the empty bands raised by HSE06's shift. Tauc's line is fitted where α is 30,000 to 200,000 per cm, and no gap is given where it ends well below the cells' lowest transitions. The index is at 633 nm, from ε∞ in a finite field, with that spectrum's dispersion.", "check_against_measurements": {"summary": "Against measurements on dense films and bulk glasses of oxides and oxynitrides, this method's mean error, and its root-mean-square error in a change, were: density 1% low and 5% (45 cases); Young's modulus 18% low and 21% (29 cases); index 1% high and 3% (34 cases); dielectric constant κ 3% low and 37% (76 cases); Tauc gap 13% low and 23% (31 cases, and 1 with no value). Over amorphous materials of all sorts, they were 1% high and 2% for 50 bond lengths, and 1% high and 13% for 53 coordination numbers. No formation energy or thermal conductivity was compared.", "properties": {"density": {"bar": "met", "least_change_taken_as_resolved": "12%"}, "Young's modulus": {"bar": "missed, with an error in a change of 21% (23% among films), against a bar of 11% and 64% for predicting no change", "least_change_taken_as_resolved": "26%"}, "refractive index": {"bar": "missed, with an error in a change of 4.1% among films, against a bar of 3.5% and 19% for predicting no change", "least_change_taken_as_resolved": "7%"}, "dielectric constant κ": {"bar": "missed, with an error in a change of 37% (45% among films), against a bar of 15% and 90% for predicting no change", "least_change_taken_as_resolved": "57%"}, "Tauc gap": {"bar": "missed, with an error in a change of 23%, against a bar of 9% and 39% for predicting no change", "least_change_taken_as_resolved": "26%"}, "mean bond length": {"bar": "missed, with an error in a change of 2.7% among films, against a bar of 2% and 22% for predicting no change", "least_change_taken_as_resolved": "4%"}, "mean coordination number": {"bar": "missed, with an error in a change of 13% (15% among films), against a bar of 10% and 69% for predicting no change", "least_change_taken_as_resolved": "17%"}}}, "atoms_in_the_cell": {"Al": 19, "N": 13, "O": 47, "Si": 19}, "density_g_per_cm3": 2.867, "youngs_modulus_gpa": 124.21, "mean_coordination": 4.079, "mean_bond_length_angstrom": 1.736, "formation_energy_ev_per_atom": -2.593, "static_dielectric_constant": 6.93, "refractive_index": 1.698, "tauc_gap_ev": 5.76, "bulk_modulus_gpa": 100.263, "shear_modulus_gpa": 48.012, "electronic_dielectric_constant": 2.835, "hse06_gap_between_levels_at_gamma_ev": 5.115, "failures": [], "structure_from_the_learned_potential": {"cubic_cell_side_angstrom": 10.47, "positions_angstrom": {"Al": [[5.705, 0.893, 5.899], [2.05, 8.027, 5.429], [9.007, 9.341, 9.924], [9.991, 1.687, 2.337], [0.172, 7.407, 8.003], [3.083, 1.409, 2.686], [9.139, 6.078, 3.881], [0.945, 5.609, 10.283], [2.451, 0.418, 6.597], [8.074, 3.277, 4.915], [0.306, 8.19, 2.801], [9.513, 0.914, 5.611], [4.018, 4.281, 1.91], [8.504, 5.513, 9.338], [5.758, 8.467, 4.457], [3.217, 0.183, 10.4], [7.799, 6.424, 6.833], [1.765, 5.141, 4.314], [5.671, 7.016, 8.453]], "N": [[5.619, 3.019, 7.993], [1.547, 6.905, 0.97], [0.477, 8.128, 6.405], [2.439, 5.999, 5.847], [6.827, 5.623, 8.581], [6.628, 2.141, 4.842], [6.365, 0.482, 7.584], [8.09, 4.656, 3.629], [2.189, 8.101, 3.398], [3.156, 2.788, 1.587], [6.79, 6.305, 1.579], [9.631, 2.07, 4.134], [4.178, 7.64, 1.894]], "O": [[6.081, 1.624, 2.086], [9.203, 7.228, 2.523], [5.418, 7.669, 10.006], [4.48, 5.364, 0.664], [4.617, 4.37, 5.88], [8.974, 2.365, 6.526], [2.492, 9.124, 10.082], [10.084, 9.159, 4.1], [3.906, 1.639, 6.499], [2.954, 9.401, 5.954], [8.033, 8.679, 0.719], [8.617, 7.159, 5.334], [3.347, 10.368, 1.755], [6.954, 1.643, 10.004], [8.169, 9.22, 8.447], [6.313, 9.669, 5.624], [6.989, 8.372, 3.244], [4.218, 1.809, 3.912], [2.888, 5.369, 2.909], [9.946, 0.315, 9.776], [1.682, 3.453, 4.604], [5.553, 4.001, 2.885], [4.986, 6.929, 4.976], [1.696, 0.296, 8.131], [0.038, 8.217, 9.573], [0.441, 9.277, 1.421], [1.379, 6.12, 8.477], [8.472, 3.786, 8.515], [1.82, 1.409, 10.351], [7.433, 3.653, 1.124], [0.258, 2.451, 8.575], [2.795, 3.838, 7.583], [9.165, 6.468, 7.948], [1.839, 4.165, 10.198], [7.502, 4.606, 6.305], [6.684, 7.836, 7.156], [0.919, 1.133, 5.786], [4.567, 9.569, 3.827], [0.276, 4.384, 6.918], [8.744, 9.846, 6.109], [4.336, 6.451, 7.541], [0.386, 6.086, 3.96], [9.724, 5.5, 0.0], [8.574, 1.203, 1.55], [4.478, 0.919, 9.53], [0.35, 2.891, 1.449], [1.391, 1.182, 3.204]], "Si": [[5.67, 2.347, 3.488], [3.619, 9.021, 2.714], [4.21, 5.985, 6.016], [5.84, 1.434, 8.849], [7.292, 2.008, 1.062], [7.056, 4.741, 2.298], [2.691, 6.866, 2.214], [7.727, 7.749, 1.975], [4.199, 3.226, 6.989], [0.865, 2.115, 4.443], [6.901, 4.135, 7.819], [9.777, 3.264, 7.624], [1.774, 5.072, 7.252], [7.193, 9.519, 7.18], [1.765, 2.915, 0.693], [5.255, 6.772, 0.854], [1.211, 8.447, 0.262], [0.719, 1.019, 9.147], [9.624, 8.528, 5.495]]}}, "structure_relaxed_by_dft": {"cubic_cell_side_angstrom": 10.468, "positions_angstrom": {"Al": [[5.708, 0.889, 5.897], [2.046, 8.013, 5.434], [9.007, 9.334, 9.915], [10.006, 1.702, 2.335], [0.164, 7.399, 8.001], [3.085, 1.409, 2.683], [9.142, 6.083, 3.894], [0.943, 5.6, 10.268], [2.462, 0.406, 6.59], [8.07, 3.286, 4.916], [0.291, 8.245, 2.811], [9.503, 0.912, 5.594], [4.023, 4.284, 1.912], [8.501, 5.509, 9.332], [5.755, 8.467, 4.463], [3.209, 0.182, 10.397], [7.787, 6.422, 6.832], [1.772, 5.122, 4.307], [5.662, 7.013, 8.458]], "N": [[5.606, 3.017, 7.998], [1.549, 6.899, 0.949], [0.476, 8.123, 6.406], [2.439, 5.995, 5.842], [6.82, 5.617, 8.587], [6.629, 2.141, 4.85], [6.365, 0.483, 7.587], [8.081, 4.668, 3.64], [2.173, 8.095, 3.395], [3.172, 2.783, 1.57], [6.799, 6.311, 1.578], [9.642, 2.091, 4.133], [4.172, 7.635, 1.9]], "O": [[6.091, 1.623, 2.091], [9.215, 7.246, 2.543], [5.428, 7.678, 10.01], [4.482, 5.367, 0.666], [4.62, 4.37, 5.88], [8.972, 2.359, 6.523], [2.489, 9.123, 10.064], [10.063, 9.2, 4.114], [3.909, 1.633, 6.491], [2.966, 9.375, 5.964], [8.046, 8.693, 0.731], [8.61, 7.169, 5.339], [3.347, 10.365, 1.75], [6.945, 1.646, 10.006], [8.159, 9.19, 8.449], [6.32, 9.662, 5.627], [6.977, 8.374, 3.242], [4.212, 1.818, 3.912], [2.878, 5.365, 2.898], [9.943, 0.309, 9.748], [1.71, 3.437, 4.62], [5.554, 4.001, 2.884], [4.979, 6.928, 4.97], [1.717, 0.312, 8.127], [0.033, 8.212, 9.567], [0.453, 9.288, 1.411], [1.374, 6.113, 8.466], [8.467, 3.779, 8.519], [1.815, 1.404, 10.355], [7.435, 3.655, 1.129], [0.261, 2.458, 8.576], [2.787, 3.83, 7.569], [9.158, 6.464, 7.942], [1.852, 4.166, 10.177], [7.501, 4.607, 6.313], [6.67, 7.826, 7.159], [0.924, 1.109, 5.78], [4.563, 9.571, 3.83], [0.266, 4.384, 6.91], [8.743, 9.854, 6.129], [4.327, 6.446, 7.544], [0.384, 6.053, 3.984], [9.722, 5.493, 10.464], [8.593, 1.208, 1.539], [4.468, 0.921, 9.529], [0.361, 2.911, 1.443], [1.389, 1.182, 3.192]], "Si": [[5.672, 2.345, 3.495], [3.614, 9.018, 2.716], [4.207, 5.983, 6.017], [5.832, 1.432, 8.848], [7.3, 2.009, 1.062], [7.063, 4.746, 2.304], [2.677, 6.863, 2.201], [7.734, 7.755, 1.981], [4.197, 3.22, 6.986], [0.873, 2.107, 4.45], [6.893, 4.13, 7.827], [9.768, 3.258, 7.621], [1.768, 5.065, 7.239], [7.178, 9.512, 7.187], [1.778, 2.92, 0.683], [5.256, 6.777, 0.859], [1.212, 8.441, 0.253], [0.725, 1.022, 9.137], [9.618, 8.537, 5.509]]}}, "run_times": ["melt and quench on the learned potential PET-MAD-S 1.6, 6 runs (98 to 103 atoms): 3,811 to 4,343 s each on 4 vCPUs (Intel Xeon).", "r²SCAN+rVV10 relaxation in VASP, 6 runs (98 to 103 atoms): 164 to 211 s each on 16 vCPUs (Intel Xeon).", "r²SCAN response to a field in VASP, 4 runs (98 to 100 atoms): 434 to 906 s each on 16 vCPUs (AMD EPYC, Intel Xeon).", "r²SCAN+rVV10 force constants in VASP, 4 runs (98 to 100 atoms): 341 to 856 s each on 16 vCPUs (AMD EPYC, Intel Xeon).", "r²SCAN+rVV10 elastic constants in VASP, 6 runs (98 to 103 atoms): 501 to 906 s each on 16 vCPUs (AMD EPYC, Intel Xeon).", "HSE06 levels in VASP, 4 runs (98 to 100 atoms): 95 to 133 s each on 16 vCPUs (AMD EPYC, Intel Xeon).", "r²SCAN optical spectrum in VASP, 4 runs (98 to 100 atoms): 326 to 423 s each on 16 vCPUs (Intel Xeon)."]}